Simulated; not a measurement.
{"formula": "Hf2Cr3Ir", "space_group": "P6_3/mmc", "property": "orbital make-up of the electronic states", "method": {"name": "r²SCAN, with Löwdin's projections of the states", "program": "our DFT code", "known_error": "In our tests on 61 crystals, our DFT code and VASP agreed within 0.05 eV on a centre and 1 point on a share nine times in ten, but another choice of orbitals often changes a share by 10 to 60% of itself, and typically moves a centre by 0.1 eV, or by 0.3 for an early metal's d and 0.7 for a metal's p."}, "notes": ["Our DFT code projects the states on free atoms' orbitals, made orthogonal by Löwdin's method, and our own script averages over energy, so counts and shares are approximate.", "A shell's centre is the mean energy of the middle 80% of its filled states, over all its element's atoms, and its marks are the means around their 10% and 90% points. Its count includes its share of the bonds, so a formally empty shell has one too.", "Energies are from the Fermi level, and states are counted down to −12 eV, or −17 for Hf 5d and Cr 3d. A shell may have gaps between its marks, so its centre is a mean and needn't be a level. Weight in a distant band can pull a mark far out, and the centre too.", "Densities of states are of both spins, and are converged to about 5%, except beside narrow peaks and in dips. Those at the Fermi level are averaged over about 0.1 eV, so beside a steep edge they take in its tail.", "The rest of the states lies in shells that aren't named, such as most elements' outer s, or in no orbital, as between the atoms. Most metals' empty p shells aren't projected on, so their neighbours' counts and shares take in part of that weight.", "These states are calculated without spin–orbit coupling, which would split Hf 5d and Ir 5d.", "The remaining notes are on the crystal's structure and ground state.", "r²SCAN puts the magnetic metals Cr, Fe and Co too low in energy beside many of their compounds, so one that has been made can seem unstable, most of all where that element is among its competing phases.", "A non-collinear magnetic order, of which none was calculated, may be lower.", "r²SCAN can give a metal moments that are too large, or that the real one lacks, and can choose the wrong order."], "caution": "The crystal's structure or ground state is in some doubt; see the notes after the results.", "structure": {"cell": {"a": 5.05, "c": 8.583}, "sites": [["Hf", "4f", "1/3", "2/3", 0.0656], ["Cr", "6h", 0.8279, 0.6558, 0.25], ["Ir", "2a", 0, 0, 0]], "relaxed_in": "r²SCAN", "starting_structure": "a calculated one, made by putting other elements into a structure from the Materials Project or the Crystallography Open Database and relaxing it with the learned potential PET-OMat"}, "values": {"filled_shells": {"Hf 5d": {"electrons_per_atom": 3.0, "centre_eV": -2.27, "lower_mark_eV": -4.7, "upper_mark_eV": -0.6}, "Cr 3d": {"electrons_per_atom": 5.1, "centre_eV": -2.05, "lower_mark_eV": -4.2, "upper_mark_eV": -0.6}, "Ir 5d": {"electrons_per_atom": 7.9, "centre_eV": -3.61, "lower_mark_eV": -4.8, "upper_mark_eV": -1.5}}, "states_at_the_fermi_level_per_eV_per_atom": 0.7, "mean_states_per_eV_per_atom_in_ranges_from_the_fermi_level": {"−1.5 to 0 eV": 0.99, "−0.3 to 0 eV": 0.58, "0 to 0.3 eV": 0.89, "0 to 1.5 eV": 0.92}, "shares_at_the_fermi_level_percent": {"Cr 3d": 53, "Hf 5d": 27, "Ir 5d": 9, "the rest": 10}, "states_at_the_fermi_level_per_eV_per_atom_of_its_element": {"Hf 5d": 0.57, "Cr 3d": 0.74, "Ir 5d": 0.37}}, "ground_state": {"method": "r²SCAN", "program": "our DFT code", "energy_above_hull_meV_per_atom": 106, "magnetic_order": "ferrimagnetic"}, "notes_on_the_results": {"notes": ["Within 1.5 eV of the Fermi level the density of states, per eV and atom and averaged over about 0.1 eV, is highest (1.33) at the lower end of that range. Within 1.5 eV of the Fermi level it is lowest (0.54) at −0.30 eV.", "The remaining notes are on the crystal's structure and ground state.", "In its magnetic order, a distortion strains the crystal by up to 2.6% and shifts atoms by up to 0.03 Å, which is averaged out in the structure that is given."]}, "run_times": {"this_property": ["Our DFT code, r²SCAN single point with density of states (12 atoms, 256 k-points, 1,800-point k-mesh for the density of states, spin-polarised): 84 s on 16 vCPUs (AMD EPYC)."]}}